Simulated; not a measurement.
{"formula": "SbTeI", "space_group": "C2/m", "property": "relaxed structure and ground state", "method": {"name": "r²SCAN+rVV10", "program": "dft", "spin_orbit_shift_from": {"band gap": "r²SCAN+rVV10+SOC", "formation energy": "r²SCAN+rVV10+SOC"}, "in_general": "The crystal is relaxed with density functional theory in a plane-wave PAW code, using r²SCAN+rVV10, with spin. That is r²SCAN, a meta-GGA functional, with the nonlocal rVV10 term for dispersion forces. DFT starts from a learned potential's guess (PET-MAD or PET-OMat) where that lies near the starting structure, and from the starting structure too where the guess goes far. A few collinear magnetic orders are tried wherever a moment survives, and the relaxation keeps the starting symmetry unless such an order lowers it. All this is at 0 K, for perfectly ordered crystals, without zero-point energy, spin–orbit coupling or a Hubbard U.", "caveats": ["It is sometimes given in P-1, a subgroup of this structure's C2/m."]}, "structure": {"cell": {"a": 13.865, "b": 4.25, "c": 9.355, "beta": 129.02}, "sites": [["Sb", "4i", 0.1322, 0, 0.2553], ["Te", "4i", 0.1761, 0, 0.5955], ["I", "4i", 0.4193, 0, 0.1359]], "relaxed_in": "r²SCAN+rVV10", "starting_structure": "a measured one from the Crystallography Open Database", "before_relaxation": {"space_group": "C2/m", "cell": {"a": 13.676, "b": 4.228, "c": 9.194, "beta": 128.59}, "sites": [["Sb", "4i", 0.1342, 0, 0.2534], ["Te", "4i", 0.174, 0, 0.5944], ["I", "4i", 0.4184, 0, 0.1365]]}}, "values": {"volume_Å3_per_atom": 35.69, "density_g_per_cm3": 5.83, "formation_energy_eV_per_atom": -0.262, "cohesive_energy_eV_per_atom": 2.51, "band_gap_eV": 0.92, "least_direct_gap_eV": 1.3, "formation_energy_with_spin_orbit_eV_per_atom": -0.249, "band_gap_with_spin_orbit_eV": 0.8, "magnetic_order": "none"}, "measured": ["Measured at an unlisted temperature: a = 13.676 Å, b = 4.228 Å, c = 9.194 Å and β = 128.59° (Ibanez et al., Journal of Solid State Chemistry, 1983; COD 1008205). The relaxed volume is 3.1% larger. In the measured cell, the relaxed fractional coordinates put every atom within 0.05 Å of its measured place."], "notes_on_the_results": {"notes": ["Relaxed SbTeI: space group C2/m, 6 atoms in the primitive cell, 35.69 Å³ per atom, 5.83 g/cm³", "Neighbours: Sb has 3 Te (1 at 2.84 and 2 at 2.98 Å) and 2 I at 3.21 Å [SbTe₃I₂ square pyramid]. Te has 3 Sb (1 at 2.84 and 2 at 2.98 Å). I has 2 Sb at 3.21 Å (83° apart). The shortest Sb–Sb distance is 3.77 Å.", "The strongest bonds, judged by their lengths, form chains, and the shortest contact between those is Sb–Sb at 3.77 Å.", "Formation energy: −0.262 eV per atom, from rhombohedral Sb (space group R-3m), trigonal Te (space group P3_121) and solid I₂ (space group Cmce).", "Magnetism: no moments survive from a start with parallel spins.", "Band gap (r²SCAN+rVV10): 0.92 eV, indirect, from a point near k = (0, 0.15, 0) to a point near k = (0.27, 0, 0.38). The least direct gap is 1.30 eV, at a point near k = (0.34, 0, 0.35). Here k is in the reciprocal axes of the conventional cell.", "Band gap in r²SCAN+rVV10, with spin–orbit coupling: 0.80 eV, against 0.92 eV without it. With it the least direct gap is 1.11 eV.", "In r²SCAN+rVV10 the coupling raises the formation energy by 0.013 eV per atom, to −0.249."]}, "run_times": {"this_calculation": ["r²SCAN+rVV10 single point, 2 runs (6 atoms): 20 s (60 k-points) and 27 s (48 k-points, spin-polarised) on 4 vCPUs.", "r²SCAN+rVV10 relaxation, 2 runs (6 atoms): 22 s (200 k-points, 4 steps) and 62 s (81 k-points, 12 steps) on 16 vCPUs.", "r²SCAN+rVV10 single point with band energies (6 atoms, 120 k-points, bands at 170 k-points): 11 s on 16 vCPUs (AMD EPYC).", "r²SCAN+rVV10 single point with band energies, 2 runs (6 atoms, 120 k-points): 28 s (bands at 10 k-points) and 29 s (bands at 38 k-points) on 4 vCPUs (Intel Xeon).", "r²SCAN+rVV10+SOC single point with band energies, 2 runs (6 atoms, 60 k-points): 29 s (bands at 13 k-points) and 4.1 min (with a search for the band edges over many further k-points) on 16 vCPUs (Intel Xeon).", "Together these used 1.8 vCPU-hours."]}}